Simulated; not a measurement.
{"material": "HfO2 with Al on 6.25% of the cation sites, Sc on 6.25% of the cation sites and compensating vacancies on 3.12% of the O sites, stress-free", "wanted": "its permittivity, stiffness and piezoelectric constants", "series": ["HfO2 with 2 X on cation sites, 2 Sc on cation sites and 2 anion vacancies, in a cell of 32 formula units, stress-free: the element X changes", "HfO2 with 2 Al on cation sites, 2 X on cation sites and 2 anion vacancies, in a cell of 32 formula units, stress-free: the element X changes", "Fluorite oxides with 2 Al on cation sites, 2 Sc on cation sites and 2 anion vacancies, in a cell of 32 formula units, stress-free: the host changes", "HfO2 with n Al on cation sites, n Sc on cation sites and n anion vacancies, in a cell of 32 formula units, stress-free: the number n changes"], "method": "Plane-wave PAW DFT in our DFT code, at 0 K, in a neutral periodic cell of 32 formula units, Hf28Al2Sc2O62, with a smooth cutoff centred at 570 eV (510 in HSE06). Structures were searched with the learned potential PET-MAD, and relaxed on the forces of r²SCAN+rVV10. The cations are in one fixed quasi-random arrangement. Vacancies and guest anions are on the lowest sites that a search of each stress-free phase found. The search for the tetragonal phase leans against forms in which Hf and Zr lose their eighth bond, so such a form can lie lower. The cell's edges are relaxed and its angles held, but for the monoclinic one. Values in r²SCAN, PBEsol, LDA and HSE06 are each relaxed again in that functional, on its own lattice. Gaps are between the last filled and the first empty level on four k-points that include Γ, after a search for lower electronic states. Optical permittivities and Born charges are by perturbation theory, on k-points that our DFT code refines. The ions' harmonic response, the stiffness and the Berry phases are by finite differences on the k-point (¼, ¼, ¼), and in HSE06 on those four points.", "definitions": "Permittivities are relative and at fixed strain, stiffnesses are at fixed field, and piezoelectric constants are the proper ones. All are those of one domain, with no part from moving walls, hopping defects or a change of phase. Axes 1, 2 and 3 are x, y and z, which lie along or near each cell's a, b and c. In the polar phase a is the long axis, and c points along the polarisation as counted from the fluorite structure. The tetragonal phase has a cell like the fluorite's, and its fourfold axis is that of its largest shift, which is usually a. d33f is along c, with the plane across it clamped. A mean is a third of the trace. The effective polar frequency is that at which one vibration with all the Born charges' strength would give the ions' part of the permittivity. The shifts are means along axis 3, for a field or a strain along it, and linearity is tested only there. Coordinations are Hoppe's effective ones.", "known_errors": ["Mean errors of r²SCAN+rVV10 against measurements at room temperature, with marks that were set beforehand: monoclinic and polar fluorites' static permittivity, 17% on 4 values (mark 25%); bulk yttria-stabilised zirconia's static permittivity, 21% on 4 values (mark 20%) and 44% on 1 change with doping, which misses; doped tetragonal and cubic films' static permittivity, 41% on 6 values (mark 25%), which misses; yttria-stabilised zirconia's optical permittivity, 9% on 1 value (mark 10%).", "For HfO2 and its alloys alone, the sizes were off by these amounts: static permittivity −31 to +145% (8 values).", "For ZrO2 and its alloys alone, the sizes were off by these amounts: static permittivity −11 to +27% (6 values); optical permittivity +9% (1 value).", "Laboratories differ by up to about half on these permittivities. Stiffnesses, piezoelectric constants, strained films and uncompensated vacancies weren't checked against measurements.", "Against denser k-meshes, in one or two doped cells, the semilocal permittivities, stiffnesses and e33 moved by 0.2% at most, and the shears' e by under 2%, but the one k-point splits tetragonal HfO2's two equal principal values by up to 6%.", "In 16 polar cells VASP, along our DFT code's patterns of shifts, differed on average by 2.9% in the ions' part of ε33, 3.7% in e33 and 0.6% in C33.", "In 3 doped hafnias, the standard deviation between two or three quasi-random arrangements was 0 to 2% in the monoclinic phase's mean static permittivity, 1 to 5% in the polar one's, 18 to 39% in the tetragonal one's and 7 to 43% in e33.", "In 5 doped zirconias, the standard deviation between two or three quasi-random arrangements was 0 to 1% in the monoclinic phase's mean static permittivity, 1 to 10% in the polar one's, 2 to 7% in the tetragonal one's and 3 to 32% in e33."], "doubts": ["Some of these results are doubtful; see the notes after them."], "phases": {"polar orthorhombic (Pca2₁)": {"mean_static_permittivity": {"r²SCAN+rVV10": 31.0, "r²SCAN": 31.9, "PBEsol": 35.9, "LDA": 26.9, "HSE06": 34.7}, "static_permittivity_11_22_33": {"r²SCAN+rVV10": [19.6, 27.5, 46.0], "r²SCAN": [19.9, 28.2, 47.7], "PBEsol": [20.8, 32.0, 54.7], "LDA": [19.8, 26.0, 34.9], "HSE06": [20.4, 24.2, 59.5]}, "mean_optical_permittivity": {"r²SCAN+rVV10": 4.59, "r²SCAN": 4.57, "PBEsol": 4.98, "LDA": 5.01, "HSE06": 4.28}, "e33_C_per_m2": {"r²SCAN+rVV10": 0.41, "r²SCAN": 0.11, "PBEsol": 0.59, "LDA": -0.2}, "e31_C_per_m2": {"r²SCAN+rVV10": 0.36, "r²SCAN": -0.65, "PBEsol": 0.32, "LDA": 0.34}, "e32_C_per_m2": {"r²SCAN+rVV10": -2.01, "r²SCAN": -2.52, "PBEsol": -2.62, "LDA": -1.11}, "e15_C_per_m2": {"r²SCAN+rVV10": -0.13, "r²SCAN": -0.29, "PBEsol": -0.24, "LDA": 0.07}, "e24_C_per_m2": {"r²SCAN+rVV10": 1.5, "r²SCAN": 1.55, "PBEsol": 1.82, "LDA": 1.23}, "d33_pm_per_V": {"r²SCAN+rVV10": 5.9, "r²SCAN": 7.9, "PBEsol": 10.0, "LDA": 0.5}, "d31_pm_per_V": {"r²SCAN+rVV10": 10.2, "r²SCAN": 7.7, "PBEsol": 12.3, "LDA": 3.8}, "d32_pm_per_V": {"r²SCAN+rVV10": -10.8, "r²SCAN": -14.1, "PBEsol": -17.4, "LDA": -3.9}, "d15_pm_per_V": {"r²SCAN+rVV10": -2.8, "r²SCAN": -13.1, "PBEsol": -8.9, "LDA": 1.5}, "d24_pm_per_V": {"r²SCAN+rVV10": 44.0, "r²SCAN": 63.1, "PBEsol": 68.1, "LDA": 23.9}, "d33f_pm_per_V": {"r²SCAN+rVV10": 2.15, "r²SCAN": 1.75, "PBEsol": 3.44, "LDA": -0.21}, "C11_C22_C33_GPa": {"r²SCAN+rVV10": [311, 393, 401], "r²SCAN": [304, 376, 395], "PBEsol": [292, 364, 379], "LDA": [344, 407, 411]}, "C23_C13_C12_GPa": {"r²SCAN+rVV10": [137, 84, 125], "r²SCAN": [132, 80, 114], "PBEsol": [132, 80, 118], "LDA": [142, 108, 138]}, "C44_C55_C66_GPa": {"r²SCAN+rVV10": [54, 47, 72], "r²SCAN": [48, 34, 70], "PBEsol": [47, 38, 71], "LDA": [61, 63, 75]}, "Hill_bulk_and_shear_moduli_GPa": {"r²SCAN+rVV10": [191, 74], "r²SCAN": [185, 65], "PBEsol": [179, 66], "LDA": [212, 85]}, "gap_eV": {"r²SCAN+rVV10": 4.6, "r²SCAN": 4.65, "PBEsol": 4.07, "LDA": 4.05, "HSE06": 5.84}, "lattice_constants_A": {"r²SCAN+rVV10": [5.185, 5.019, 5.04], "r²SCAN": [5.208, 5.031, 5.054], "PBEsol": [5.184, 5.019, 5.039], "LDA": [5.128, 4.98, 4.995], "HSE06": [5.208, 5.036, 5.055]}, "no_value": {"HSE06": "It's unstable against some strain, so nothing that rests on its stiffness is given."}, "what_explains_them_in_r²SCAN+rVV10": {"volume_per_cation_site_A3": 32.79, "density_g_per_cm3": 9.706, "by_element": {"Al": {"coordination": 5.4, "bond_A": 1.919, "bader_charge_e": 2.59, "mean_born_charge_e": 3.25, "shift_against_O_pm_per_MV_per_cm": 0.64, "shift_against_O_pm_per_percent_of_strain": 0.28}, "Hf": {"coordination": 6.5, "bond_A": 2.12, "bader_charge_e": 2.72, "mean_born_charge_e": 5.13, "shift_against_O_pm_per_MV_per_cm": 1.92, "shift_against_O_pm_per_percent_of_strain": 0.02}, "Sc": {"coordination": 6.4, "bond_A": 2.137, "bader_charge_e": 2.13, "mean_born_charge_e": 3.97, "shift_against_O_pm_per_MV_per_cm": 1.88, "shift_against_O_pm_per_percent_of_strain": -0.05}, "O": {"coordination": 3.3, "bond_A": 2.105, "bader_charge_e": -1.38, "mean_born_charge_e": -2.55}}, "largest_shear_stress_that_the_held_shape_leaves_GPa": 2.3, "anions'_mean_polar_shift_A": 0.208, "vacancies'_and_guest_anions'_sites": [{"what": "anion vacancy", "bonded_sites": ["Al", "Hf", "Hf"], "nearest_dopant_A": 2.0, "nearest_vacancy_A": 3.0}, {"what": "anion vacancy", "bonded_sites": ["Al", "Hf", "Hf"], "nearest_dopant_A": 2.1, "nearest_vacancy_A": 3.0}], "effective_polar_frequency_per_cm": 241, "ions'_part_of_the_permittivity_33": {"linear": 41.4, "between fields of ±1 MV/cm": 41.4}, "with_the_ions_clamped": {"e33_C_per_m2": 0.46, "C33_GPa": 465}, "ions'_part_of_e33_C_per_m2": {"linear": -0.05, "between strains of ±0.5%": -0.1}}}, "tetragonal (P4₂/nmc)": {"mean_static_permittivity": {"r²SCAN+rVV10": 26.8, "r²SCAN": 26.5, "PBEsol": 28.0, "LDA": 27.0, "HSE06": 25.0}, "static_permittivity's_principal_values": {"r²SCAN+rVV10": [21.2, 26.4, 32.7], "r²SCAN": [21.5, 27.0, 31.0], "PBEsol": [22.4, 28.4, 33.3], "LDA": [22.5, 26.7, 31.7], "HSE06": [21.2, 26.2, 27.7]}, "mean_optical_permittivity": {"r²SCAN+rVV10": 4.6, "r²SCAN": 4.57, "PBEsol": 4.99, "LDA": 5.02, "HSE06": 4.29}, "Hill_bulk_and_shear_moduli_GPa": {"r²SCAN+rVV10": [190, 78]}, "gap_eV": {"r²SCAN+rVV10": 4.77, "r²SCAN": 4.81, "PBEsol": 4.24, "LDA": 4.2, "HSE06": 6.01}, "lattice_constants_A": {"r²SCAN+rVV10": [5.129, 5.061, 5.043], "r²SCAN": [5.151, 5.076, 5.056], "PBEsol": [5.125, 5.06, 5.042], "LDA": [5.072, 5.015, 4.999], "HSE06": [5.151, 5.078, 5.059]}, "share_of_Hf_and_Zr_with_eight_bonds_of_those_that_vacancies_allow": {"r²SCAN+rVV10": 0.48, "r²SCAN": 0.48, "PBEsol": 0.48, "LDA": 0.48, "HSE06": 0.38}, "what_explains_them_in_r²SCAN+rVV10": {"volume_per_cation_site_A3": 32.72, "density_g_per_cm3": 9.727, "by_element": {"Al": {"coordination": 4.0, "bond_A": 1.8, "bader_charge_e": 2.58, "mean_born_charge_e": 3.09, "shift_against_O_pm_per_MV_per_cm": 0.59}, "Hf": {"coordination": 6.6, "bond_A": 2.127, "bader_charge_e": 2.73, "mean_born_charge_e": 5.16, "shift_against_O_pm_per_MV_per_cm": 1.06}, "Sc": {"coordination": 6.1, "bond_A": 2.147, "bader_charge_e": 2.13, "mean_born_charge_e": 3.9, "shift_against_O_pm_per_MV_per_cm": 0.9}, "O": {"coordination": 3.2, "bond_A": 2.1, "bader_charge_e": -1.38, "mean_born_charge_e": -2.56}}, "largest_shear_stress_that_the_held_shape_leaves_GPa": 1.0, "anions'_mean_tetragonal_shift_along_a_b_c_A": [0.25, 0.06, 0.07], "vacancies'_and_guest_anions'_sites": [{"what": "anion vacancy", "bonded_sites": ["Al", "Hf", "Hf", "Sc"], "nearest_dopant_A": 2.1, "nearest_vacancy_A": 3.2}, {"what": "anion vacancy", "bonded_sites": ["Al", "Hf", "Hf", "Hf"], "nearest_dopant_A": 2.1, "nearest_vacancy_A": 3.2}], "effective_polar_frequency_per_cm": 263, "ions'_part_of_the_permittivity_33": {"linear": 25.2, "between fields of ±1 MV/cm": 25.3}}}, "monoclinic (P2₁/c)": {"mean_static_permittivity": {"r²SCAN+rVV10": 17.4, "r²SCAN": 18.0, "PBEsol": 18.3, "LDA": 17.3, "HSE06": 17.6}, "static_permittivity's_principal_values": {"r²SCAN+rVV10": [14.8, 17.9, 19.4], "r²SCAN": [15.3, 18.4, 20.2], "PBEsol": [15.6, 18.9, 20.5], "LDA": [14.8, 17.9, 19.4], "HSE06": [15.1, 17.8, 19.8]}, "mean_optical_permittivity": {"r²SCAN+rVV10": 4.45, "r²SCAN": 4.42, "PBEsol": 4.81, "LDA": 4.84, "HSE06": 4.15}, "Hill_bulk_and_shear_moduli_GPa": {"r²SCAN+rVV10": [195, 96]}, "gap_eV": {"r²SCAN+rVV10": 4.15, "r²SCAN": 4.21, "PBEsol": 3.7, "LDA": 3.63, "HSE06": 5.34}, "lattice_constants_A": {"r²SCAN+rVV10": [5.244, 5.102, 5.138], "r²SCAN": [5.268, 5.121, 5.142], "PBEsol": [5.246, 5.104, 5.138], "LDA": [5.194, 5.057, 5.1], "HSE06": [5.273, 5.131, 5.138]}, "what_explains_them_in_r²SCAN+rVV10": {"angles_deg": [90.0, 90.0, 99.4], "volume_per_cation_site_A3": 33.91, "density_g_per_cm3": 9.386, "by_element": {"Al": {"coordination": 5.3, "bond_A": 1.916, "bader_charge_e": 2.59, "mean_born_charge_e": 3.23, "shift_against_O_pm_per_MV_per_cm": 0.55}, "Hf": {"coordination": 6.5, "bond_A": 2.115, "bader_charge_e": 2.71, "mean_born_charge_e": 5.06, "shift_against_O_pm_per_MV_per_cm": 0.52}, "Sc": {"coordination": 6.6, "bond_A": 2.149, "bader_charge_e": 2.13, "mean_born_charge_e": 3.92, "shift_against_O_pm_per_MV_per_cm": 0.53}, "O": {"coordination": 3.3, "bond_A": 2.102, "bader_charge_e": -1.38, "mean_born_charge_e": -2.52}}, "largest_shear_stress_that_the_held_shape_leaves_GPa": 1.0, "vacancies'_and_guest_anions'_sites": [{"what": "anion vacancy", "bonded_sites": ["Al", "Hf", "Hf"], "nearest_dopant_A": 2.1, "nearest_vacancy_A": 2.8}, {"what": "anion vacancy", "bonded_sites": ["Al", "Hf", "Hf"], "nearest_dopant_A": 2.0, "nearest_vacancy_A": 2.8}], "effective_polar_frequency_per_cm": 339, "ions'_part_of_the_permittivity_33": {"linear": 13.6, "between fields of ±1 MV/cm": 13.6}}}}, "changes": {"from": "HfO2, stress-free", "the polar phase's mean static permittivity": {"r²SCAN+rVV10": 10.1, "r²SCAN": 10.3, "PBEsol": 13.6, "LDA": 5.8, "HSE06": 13.9, "methods_agree_on_the_sign": "yes"}, "the polar phase's e33, in C/m²": {"r²SCAN+rVV10": 1.81, "r²SCAN": 1.38, "PBEsol": 1.93, "LDA": 1.27, "methods_agree_on_the_sign": "yes"}, "the polar phase's d33 with its plane clamped, in pm/V": {"r²SCAN+rVV10": 5.57, "r²SCAN": 4.85, "PBEsol": 6.86, "LDA": 3.43, "methods_agree_on_the_sign": "yes"}, "the tetragonal phase's mean static permittivity": {"r²SCAN+rVV10": -52.8, "r²SCAN": -95.6, "PBEsol": -57.4, "LDA": -29.2, "HSE06": -56.3, "methods_agree_on_the_sign": "yes"}, "the monoclinic phase's mean static permittivity": {"r²SCAN+rVV10": 0.1, "r²SCAN": 0.4, "PBEsol": 0.1, "LDA": -0.2, "HSE06": 0.6, "methods_agree_on_the_sign": "too close to tell"}}, "r²SCAN+rVV10_structure_of_the_polar_phase": {"cell_A": [[10.37, 0.0, 0.0], [0.0, 10.038, 0.0], [0.0, 0.0, 10.08]], "fractional_positions": {"Al": "0.9682 0.0047 0.9816; 0.4739 0.4478 0.5157", "Hf": "0.9884 0.9931 0.5042; 0.0160 0.7689 0.7644; 0.0243 0.7643 0.2451; 0.9794 0.4926 0.0035; 0.9817 0.4948 0.5027; 0.0113 0.2637 0.7510; 0.0112 0.2475 0.2392; 0.7606 0.9964 0.7424; 0.7766 0.9999 0.2408; 0.7469 0.7444 0.9798; 0.7526 0.7607 0.4874; 0.7587 0.4949 0.2621; 0.7348 0.2648 0.0049; 0.7275 0.2619 0.5005; 0.4935 0.0027 0.9930; 0.4867 0.9884 0.4988; 0.4997 0.7574 0.7596; 0.5324 0.7732 0.2336; 0.4842 0.4878 0.0155; 0.5167 0.2630 0.7582; 0.2602 0.9970 0.7533; 0.2764 0.9920 0.2521; 0.2498 0.7510 0.0065; 0.2388 0.7563 0.5079; 0.2660 0.4912 0.7535; 0.2436 0.4843 0.2457; 0.2310 0.2486 0.9991; 0.2309 0.2574 0.4967", "Sc": "0.7607 0.4909 0.7492; 0.5174 0.2581 0.2517", "O": "0.8602 0.8738 0.8724; 0.8874 0.8552 0.6233; 0.8742 0.8593 0.3673; 0.9179 0.8752 0.1158; 0.9123 0.6179 0.8535; 0.8126 0.5946 0.5765; 0.9222 0.6063 0.3381; 0.8286 0.6046 0.0972; 0.8685 0.3598 0.8780; 0.8797 0.3566 0.6248; 0.8558 0.3626 0.3781; 0.8795 0.3618 0.1295; 0.9304 0.0937 0.8150; 0.8147 0.0873 0.5656; 0.9396 0.0895 0.3270; 0.8250 0.0979 0.0663; 0.6101 0.8954 0.8634; 0.6279 0.8560 0.6131; 0.6285 0.9031 0.3643; 0.6559 0.8872 0.1143; 0.6651 0.6556 0.8134; 0.6500 0.6469 0.3473; 0.5845 0.6553 0.0733; 0.6127 0.3950 0.8855; 0.6179 0.4007 0.6297; 0.5967 0.3929 0.3911; 0.6330 0.3992 0.1350; 0.6815 0.1600 0.8273; 0.5727 0.1460 0.5864; 0.6907 0.1650 0.3200; 0.5722 0.1620 0.0741; 0.3620 0.8622 0.8751; 0.3815 0.8598 0.6280; 0.3798 0.8383 0.3716; 0.4057 0.8711 0.1185; 0.4115 0.6060 0.8618; 0.3861 0.5992 0.5873; 0.3503 0.6144 0.1305; 0.3649 0.3616 0.8787; 0.3776 0.3423 0.6279; 0.3537 0.3968 0.3880; 0.3747 0.3574 0.1305; 0.4269 0.0968 0.8232; 0.3134 0.0856 0.5655; 0.4359 0.0916 0.3308; 0.3211 0.0911 0.0726; 0.1082 0.9025 0.8941; 0.1326 0.8946 0.6339; 0.1268 0.8924 0.3850; 0.1684 0.8649 0.1440; 0.1778 0.6607 0.8300; 0.0802 0.6532 0.5906; 0.1866 0.6447 0.3494; 0.0932 0.6346 0.0928; 0.1145 0.4041 0.8714; 0.1366 0.3997 0.6204; 0.0986 0.3859 0.3699; 0.1282 0.3807 0.1187; 0.1822 0.1684 0.8154; 0.0663 0.1631 0.5711; 0.1887 0.1636 0.3133; 0.0656 0.1424 0.0626"}}, "notes_on_the_results": {"doubts": ["In LDA and HSE06 the polar cell lies 25 to 28% of the way from the pure phase to the tetragonal phase, so its piezoelectric constants can be far from an undistorted one's.", "In HSE06 the polar cell would deform if it were wholly free, so its permittivity is only that of a held cell.", "The polar phase's softest strain has a modulus of 33 GPa in r²SCAN+rVV10, 23 GPa in r²SCAN, 26 GPa in PBEsol and 48 GPa in LDA, so the constants d that involve it are uncertain.", "The methods disagree widely on the polar phase's e33, in C/m²: from -0.2 to 0.59.", "In every method the tetragonal cell has distorted with the cell's own period, and only 38 to 48% of the Hf and Zr that could have eight bonds keep them. That can halve its permittivity."]}, "run_times": ["one phase's search with PET-MAD, and its r²SCAN+rVV10 relaxations in our DFT code, 6 runs (94 atoms): 678 to 6,491 s each on 8 vCPUs (AMD EPYC, Intel Xeon).", "r²SCAN+rVV10 relaxations and responses to fields and strains, for 3 phases, in our DFT code (94 atoms): 8,248 s on 16 vCPUs (AMD EPYC).", "the phases relaxed again in r²SCAN, in our DFT code, with steps from PET-MAD (94 atoms): 1,023 s on 8 vCPUs (Intel Xeon).", "r²SCAN relaxations and responses to fields and strains, for 3 phases, in our DFT code (94 atoms): 1,674 s on 16 vCPUs (AMD EPYC).", "the phases relaxed again in PBEsol, in our DFT code, with steps from PET-MAD (94 atoms): 650 s on 8 vCPUs (Intel Xeon).", "PBEsol relaxations and responses to fields and strains, for 3 phases, in our DFT code (94 atoms): 3,726 s on 16 vCPUs (Intel Xeon).", "the phases relaxed again in LDA, in our DFT code, with steps from PET-MAD (94 atoms): 182 s on 8 vCPUs (AMD EPYC).", "LDA relaxations and responses to fields and strains, for 3 phases, in our DFT code (94 atoms): 2,679 s on 16 vCPUs (Intel Xeon).", "HSE06 relaxations and responses to fields and strains, for 3 phases, in our DFT code (94 atoms): 18,945 s on 16 vCPUs (AMD EPYC)."]}